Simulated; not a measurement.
{"formula": "MnTiTe4", "space_group": "C2/m", "property": "band gap", "method": {"name": "HSE06, without phonons or spin–orbit coupling", "program": "dft", "known_error": "In our tests HSE06 left no gap in two magnets that are measured to have one of about 1 eV or more."}, "notes": ["The calculation keeps the crystal's symmetry, so it could miss a gap that needs orbitals or charges to order, or atoms to pair.", "The remaining notes are on the crystal's structure and ground state.", "r²SCAN+rVV10 can give a metal moments that are too large, or that the real one lacks, and can choose the wrong order."], "caution": "The crystal's structure or ground state is in some doubt; see the notes after the results.", "structure": {"cell": {"a": 14.303, "b": 3.859, "c": 6.607, "beta": 117.13}, "sites": [["Mn", "2a", 0, 0, 0], ["Ti", "2d", 0, 0.5, 0.5], ["Te", "4i", 0.1276, 0, 0.4558], ["Te", "4i", 0.3728, 0, 0.0393]], "relaxed_in": "r²SCAN+rVV10", "starting_structure": "a calculated one from the Alexandria database"}, "values": {"band_gap_eV": 0.0}, "ground_state": {"method": "r²SCAN+rVV10", "program": "dft", "energy_above_hull_meV_per_atom": 26, "band_gap_eV": 0.0, "band_gap_with_spin_orbit_eV": 0.0, "magnetic_order": "ferromagnetic"}, "notes_on_the_results": {"notes": ["Neither spin has a gap at the Fermi level in HSE06.", "The remaining notes are on the crystal's structure and ground state.", "Another structure of this formula, one built by analogy with a form of TiTaTe₄, in space group P-3m1, lies 12 meV per atom below the crystal."]}, "run_times": {"this_property": ["HSE06 single point with band energies, 2 runs (6 atoms, 108 k-points, bands at 9 k-points, spin-polarised): 82 to 86 s each on 16 vCPUs (Intel Xeon).", "PBEsol+U single point, 2 runs (6 atoms, 16 k-points, spin-polarised): 7 to 8 s each on 4 vCPUs (Intel Xeon).", "PBEsol+U search for the lowest filling of the orbitals (6 atoms, 16 k-points, spin-polarised, light settings): 7 s on 4 vCPUs (Intel Xeon).", "Together these used 46 vCPU-minutes."]}}